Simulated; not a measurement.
{"formula": "Na2AgRhBr6", "space_group": "R3", "property": "band gap", "method": {"name": "HSE06, without phonons or spin–orbit coupling, but for the values that name the coupling", "program": "dft", "known_error": "In our tests on 13 compounds of Ru, Rh or Os without moments, to which it gave under 2.3 eV, HSE06's gap was always wider than the measured one, by 0.35 eV on average."}, "notes": ["Coordinates of k are in the reciprocal axes of the conventional cell."], "values": {"band_gap_eV": 2.32, "gap_type": "indirect", "valence_top_at": "zone-boundary point k = (0.5, 0, 0.5)", "conduction_bottom_at": "zone-boundary point k = (0, 0.5, 1)", "least_direct_gap_eV": 2.44, "least_direct_gap_at": "zone-boundary point k = (0, 0.5, 1)", "band_gap_with_spin_orbit_eV": 2.29}, "structure": {"cell": {"a": 7.05, "c": 18.04}, "sites": [["Na", "3a", 0, 0, 0], ["Na", "3a", 0, 0, 0.487], ["Ag", "3a", 0, 0, 0.1982], ["Rh", "3a", 0, 0, 0.691], ["Br", "9b", 0.0212, 0.3979, 0.437], ["Br", "9b", 0.0612, 0.6968, 0.2761]], "relaxed_in": "r²SCAN+rVV10", "starting_structure": "a calculated one from the Alexandria database"}, "ground_state": {"method": "r²SCAN+rVV10", "program": "dft", "energy_above_hull_meV_per_atom": 53, "band_gap_eV": 1.38, "magnetic_order": "none"}, "notes_on_the_results": {"notes": ["The gap with spin–orbit coupling is HSE06's, less the 0.03 eV that the coupling takes from the gap in r²SCAN on this structure."]}, "run_times": {"this_property": ["HSE06 single point (10 atoms, 4×4×4 k-mesh): 29 s on 16 vCPUs (Intel Xeon).", "r²SCAN single point, 2 runs (10 atoms): 12 s (50 k-points) and 24 s (162 k-points) on 4 vCPUs (Intel Xeon).", "r²SCAN single point with band energies, 2 runs (10 atoms, 50 k-points): 12 s (bands at 7 k-points) and 28 s (bands at 41 k-points) on 4 vCPUs (Intel Xeon).", "r²SCAN+SOC single point with band energies (10 atoms, 50 k-points, with a search for the band edges over many further k-points): 44 s on 16 vCPUs (Intel Xeon).", "Together these used 25 vCPU-minutes.", "Of these, the runs added for a study of the band edges with spin–orbit coupling (methods run: r²SCAN, r²SCAN+SOC) used 17 vCPU-minutes.", "A calculation may also rest on runs that weren't added for it."]}}